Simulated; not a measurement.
{"reaction": "[YBr3]2 → 2 YBr3", "what": "Splitting the dimer of yttrium tribromide, in the gas", "about": "Each species is calculated as one uncharged molecule in vacuum, in its lowest form found, whatever its form in a real solid, liquid or vapour. Molecules are chosen to fill series, and some have never been made.", "series": ["Splitting the dimer of MBr3, in the gas", "Splitting the dimer of YZ3, in the gas"], "method": {"program": "The DFT code, in Gaussian basis sets, with all electrons and scalar relativity (X2C).", "structures": "Shapes, conformers and spins were searched with the learned potential OrbMol-v2. The lowest few of each spin were then relaxed in PBE0-D3(BJ), which also gave the harmonic vibrations. That used x2c-TZVPPall on C and H, and the energies' basis on other atoms.", "energies": "Single points on those structures, each with a search for lower electronic states, in x2c-TZVPPall (quadruple zeta from K on) with added diffuse functions, and with no counterpoise correction. Open shells are unrestricted, and so is a singlet where that lowers it. Each species has the spin that is lowest in ωB97M-V, which is the main method. ωB97M(2) is a double hybrid.", "CCSD(T)": "On restricted Hartree–Fock orbitals, in x2c-TZVPPall, plus MP2's change on going to x2c-QZVPPall with added diffuse functions. Hf to Hg instead have cc-pwCVTZ-PP and cc-pwCVQZ-PP, with core potentials. The valence is correlated, with any shells just under it, and the rest is frozen. It isn't extrapolated to a complete basis.", "thermal_terms": "An ideal gas at 1 bar, of rigid rotors with PBE0-D3(BJ)'s unscaled harmonic vibrations. The entropy of modes under about 100 cm⁻¹ is damped by Grimme's formula. Only one conformer counts, so entropies and free energies of floppy molecules are rough. All the methods share these terms, and the spin–orbit shift.", "charges_and_bond_orders": "Intrinsic charges and spin populations come from the DFT code's own form of intrinsic atomic orbitals, and bond orders are Wiberg–Mayer indices in similar orbitals.", "spin_orbit_coupling": "Its shift is that of self-consistent two-component PBE0, in a triple-zeta basis with spin–orbit core potentials on heavy atoms. A light degenerate radical has its first-order lowering instead, and a free F, Cl or Br atom has its hydride's shift plus that lowering (an atom's from the DFT code's built-in PBE atom)."}, "check_against_measurements": "This reaction counts as unchecked, as the check had too few cases like it. On 20 measured enthalpies of splitting dimers (halides of Li, Na, K, Al, Ga, In, Sn and Fe, and Al2Me6), ωB97M-V is off by a mean of 5 kJ/mol (3.1%), and passes the marks that were set beforehand.", "check_of_the_search": "Of 139 random reactions that were searched again, with 2.5 times the effort and other random starts, 0 of 263 species and 2 of 32 saddles came out over 4 kJ/mol lower. The largest fall in a barrier was 41 kJ/mol (13%). The reaction enthalpies moved by a mean of 0.1 kJ/mol (0.04%). That leaves out 1 whose repeat hadn't ended.", "products_less_reactants": {"enthalpy_at_298_K_kJ_per_mol": {"ωB97M-V": 201.3, "PBE0-D3(BJ)": 200.4, "r²SCAN-D4": 198.6, "ωB97M(2)": 207.7, "CCSD(T)": 212.5}, "agreement": "The 5 values agree on its sign. They span 14 kJ/mol, or 7% of ωB97M-V's.", "its_parts_kJ_per_mol": {"ωB97M-V electronic energy": 206.5, "spin–orbit shift": -0.1, "PBE0-D3(BJ) zero-point energy": -2.2, "heating to 298 K": -2.8}, "PBE0-D3(BJ)_entropy_at_298_K_J_per_mol_K": 177, "ωB97M-V_Gibbs_energy_at_1_bar_kJ_per_mol": {"298 K": 149, "500 K": 110, "700 K": 71}, "D3(BJ)_dispersion's_part_of_PBE0's_value_kJ_per_mol": 19.8}, "ceilings_on_the_rate": {"method": "A rough ceiling, as no path was searched: the equilibrium constant, times the rate at which the two products would rejoin if every collision of hard spheres 5 Å across did so, and at most kT/h. A barrier to rejoining, a change of spin or the need to line up makes the real rate lower, perhaps by powers of ten. It's the forward rate alone, in the high-pressure limit, so a small molecule at a reactor's pressure can be far slower, and a surface far faster. The rates aren't checked against measurements, and an error of 10 kJ/mol changes one 8-fold at 300 °C. The methods share their entropies, whose error can be tenfold too, and isn't in the spread.", "200 °C": {"log10_of_the_rate_per_s": {"ωB97M-V": -3.5, "PBE0-D3(BJ)": -3.4, "r²SCAN-D4": -3.2, "ωB97M(2)": -4.2, "CCSD(T)": -4.7}, "spread_across_methods_in_powers_of_ten": 1.5, "in_ωB97M-V": {"set_by": "the products' parting", "ΔH_kJ_per_mol": 198, "log10_of_the_prefactor_of_exp(−ΔH/RT)_per_s": 18.4}}, "300 °C": {"log10_of_the_rate_per_s": {"ωB97M-V": 0.4, "PBE0-D3(BJ)": 0.5, "r²SCAN-D4": 0.7, "ωB97M(2)": -0.2, "CCSD(T)": -0.6}, "spread_across_methods_in_powers_of_ten": 1.3, "in_ωB97M-V": {"set_by": "the products' parting", "ΔH_kJ_per_mol": 197, "log10_of_the_prefactor_of_exp(−ΔH/RT)_per_s": 18.4}}, "400 °C": {"log10_of_the_rate_per_s": {"ωB97M-V": 3.2, "PBE0-D3(BJ)": 3.3, "r²SCAN-D4": 3.4, "ωB97M(2)": 2.7, "CCSD(T)": 2.3}, "spread_across_methods_in_powers_of_ten": 1.1, "in_ωB97M-V": {"set_by": "the products' parting", "ΔH_kJ_per_mol": 195, "log10_of_the_prefactor_of_exp(−ΔH/RT)_per_s": 18.3}}}, "species": [{"species": "[YBr3]2", "name": "yttrium tribromide dimer", "formula": "Br6Y2", "spin": "singlet", "starts_relaxed": {"by the learned potential": 56, "by DFT, until clearly higher": 6}, "in_PBE0-D3(BJ)": {"bonds_to_the_centre": [{"ligand": "Br", "count": 4, "distances_Å": {"Y–Br": 2.569}, "bond_order": 1.03, "relaxed_force_constant_N_per_m": 171, "ligand's_intrinsic_charge_e": -0.37}, {"ligand": "Br", "count": 2, "binds": "bridging", "distances_Å": {"Y–Br": [2.777, 2.778]}, "sum_of_those_bonds'_orders": 1.14, "ligand's_intrinsic_charge_e": -0.32}], "angles_degrees": {"Br–Y–Br": [88, 112, 117]}, "distance_between_the_centres_Å": 4.007, "bond_order_between_the_centres": 0.0, "centre's_charge_e": {"intrinsic": 1.06, "Bader": 2.05}, "dipole_moment_D": 0.06, "highest_filled_level_eV": -8.57, "orbital_gap_eV": 5.59, "zero_point_energy_kJ_per_mol": 13.2, "entropy_at_298_K_J_per_mol_K": 561, "strongest_harmonic_infrared_bands_[cm⁻¹,km/mol]": [[167, 29], [204, 41], [251, 160], [292, 147]], "atoms_Å": "Y 0.000 0.000 0.000; Br -2.004 -0.240 -1.590; Br 0.355 2.625 0.832; Br 0.155 -1.667 1.949; Y 2.734 2.871 -0.581; Br 4.759 3.168 0.973; Br 2.399 0.231 -1.379; Br 2.519 4.504 -2.552"}}, {"species": "YBr3", "name": "yttrium tribromide", "formula": "Br3Y", "spin": "singlet", "starts_relaxed": {"by the learned potential": 16, "by DFT, until clearly higher": 3}, "in_PBE0-D3(BJ)": {"bonds_to_the_centre": [{"ligand": "Br", "count": 3, "distances_Å": {"Y–Br": 2.58}, "bond_order": 0.99, "relaxed_force_constant_N_per_m": 168, "ligand's_intrinsic_charge_e": -0.4}], "angles_degrees": {"Br–Y–Br": [120]}, "centre's_charge_e": {"intrinsic": 1.2, "Bader": 2.08}, "dipole_moment_D": 0.0, "highest_filled_level_eV": -8.47, "orbital_gap_eV": 5.58, "zero_point_energy_kJ_per_mol": 5.5, "entropy_at_298_K_J_per_mol_K": 369, "strongest_harmonic_infrared_bands_[cm⁻¹,km/mol]": [[291, 177]], "atoms_Å": "Y 0.000 0.000 0.000; Br 1.235 -1.512 -1.686; Br 0.045 2.562 -0.297; Br -1.278 -1.050 1.980"}}], "notes_on_the_results": {"remarks": ["The dimer is bridged by 2 Br."]}, "run_times": ["search over shapes, conformers and spins, with the learned potential OrbMol-v2, 2 runs (4 to 8 atoms): 24 to 54 s each on 4 vCPUs (AMD EPYC).", "PBE0-D3(BJ) relaxations and vibrations, in the DFT code (8 atoms): 2,827 s on 8 vCPUs (AMD EPYC).", "single points in four functionals, with PBE0's charges and bond orders, in the DFT code (8 atoms): 239 s on 8 vCPUs (AMD EPYC).", "PBE0-D3(BJ) relaxations and vibrations, in the DFT code (4 atoms): 469 s on 4 vCPUs (AMD EPYC).", "single points in four functionals, with PBE0's charges and bond orders, in the DFT code (4 atoms): 117 s on 4 vCPUs (AMD EPYC).", "PBE0 single points without and with spin–orbit coupling, in the DFT code (8 atoms): 45 s on 8 vCPUs (AMD EPYC).", "CCSD(T) in a triple-zeta basis, and MP2 in a quadruple-zeta one, in the DFT code (8 atoms): 27 s on one H200.", "PBE0 single points without and with spin–orbit coupling, in the DFT code (4 atoms): 17 s on 4 vCPUs (AMD EPYC).", "CCSD(T) in a triple-zeta basis, and MP2 in a quadruple-zeta one, in the DFT code (4 atoms): 27 s on 16 vCPUs (AMD EPYC)."]}